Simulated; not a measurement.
{"series": "Capture at the (+2/+1) level of Ge_Si in silicon, alone and with a neighbouring defect", "what_changes": "the neighbour", "about": "These values are gathered from the members' own records, and the series may have further members that aren't given here. A pair of members is compared in the methods that have both. The methods disagree on it if two put it in opposite orders, each by more than any stated margin, and it's otherwise too close to tell if one is within that margin. Signs are counted likewise. A percentage is null where the mean size is within the margin. Agreement between methods doesn't show that they're right.", "quantities": [{"quantity": "the level above the valence band, in eV", "methods_and_checks": ["DFT, in supercells of 120 to 224 sites, with the screened hybrid HSE06, r²SCAN with 1/ε∞ of exact exchange (DD-r²SCAN), the middle-range hybrid HISS and plain r²SCAN. Each has its own band edges and its own curves, along the line between the two charges' minima. A small v is a vacancy. HSE06's levels passed their lab check, missing 55 measured ones, mostly in Si, Ge and GaN, by 0.13 eV on average (10% of the gap), while HISS's and r²SCAN's failed it. HSE06's differences within a host missed by 0.14 eV, nearly their own mean size, its only three in oxides were about 0.4 eV too shallow, and no gate oxide or silicon nitride was checked."], "members": [{"member": "Ge_Si–v_Si", "note": "It's outside the gap in r²SCAN.", "DD-r²SCAN": 0.03}, {"member": "Ge_Si–Si_i", "note": "+1 is never the stable charge.", "DD-r²SCAN": 0.63, "HISS": 0.87}, {"member": "Ge_Si–S_Si", "note": "Its own record has further notes.", "DD-r²SCAN": 0.42, "HISS": 0.67, "r²SCAN": 0.21}, {"member": "Ge_Si–Se_Si", "DD-r²SCAN": 0.49, "HISS": 0.82, "r²SCAN": 0.24}, {"member": "Ge_Si–Te_Si", "DD-r²SCAN": 0.69, "HISS": 1.03}, {"member": "Ge_Si–Pt_Si", "note": "Its own record has further notes. It's outside the gap in r²SCAN.", "DD-r²SCAN": 0.08, "r²SCAN": -0.03}]}, {"quantity": "the mean of the two charges' relaxation energies, in eV", "methods_and_checks": ["DFT, in supercells of 120 to 224 sites, with the screened hybrid HSE06, r²SCAN with 1/ε∞ of exact exchange (DD-r²SCAN), the middle-range hybrid HISS and plain r²SCAN. Each has its own band edges and its own curves, along the line between the two charges' minima. A small v is a vacancy. These missed their lab check: 20 in HSE06, mostly in GaN, were too large by 0.17 eV on average (53% of their mean), as an offset and not a factor, though changes within a host were good to 28%."], "members": [{"member": "Ge_Si–v_Si"}, {"member": "Ge_Si–Si_i", "note": "+1 is never the stable charge. HSE06's and r²SCAN's rest on an extended curve.", "DD-r²SCAN": 0.3, "HISS": 0.35, "r²SCAN": 0.26}, {"member": "Ge_Si–S_Si", "note": "Its own record has further notes.", "DD-r²SCAN": 0.13, "HISS": 0.2, "r²SCAN": 0.07}, {"member": "Ge_Si–Se_Si", "DD-r²SCAN": 0.03, "HISS": 0.03, "r²SCAN": 0.03}, {"member": "Ge_Si–Te_Si", "DD-r²SCAN": 0.03, "HISS": 0.03, "r²SCAN": 0.02}, {"member": "Ge_Si–Pt_Si", "note": "Its own record has further notes.", "r²SCAN": 0.07}]}, {"quantity": "the classical barrier to capturing an electron, in eV, where the level is in the gap and the curves give one under 2.5", "methods_and_checks": ["DFT, in supercells of 120 to 224 sites, with the screened hybrid HSE06, r²SCAN with 1/ε∞ of exact exchange (DD-r²SCAN), the middle-range hybrid HISS and plain r²SCAN. Each has its own band edges and its own curves, along the line between the two charges' minima. A small v is a vacancy. These missed their lab check: half of 16 in HSE06 were 0.12 to 2.3 eV where the measured activation energy is under 0.09, so a high one doesn't show that the real capture is slow."], "members": [{"member": "Ge_Si–v_Si", "note": "HSE06's is not found, as too few points count."}, {"member": "Ge_Si–Si_i", "note": "+1 is never the stable charge. HSE06's and r²SCAN's rest on an extended curve."}, {"member": "Ge_Si–S_Si", "note": "Its own record has further notes. HSE06's is not found, as the level stops moving. In HSE06 the carrier moves to other atoms on the way to the conduction band, and the curves follow it."}, {"member": "Ge_Si–Se_Si", "note": "HSE06's is over 2.5."}, {"member": "Ge_Si–Te_Si", "note": "HSE06's is 1.5 to 2.4, by where the extension begins."}, {"member": "Ge_Si–Pt_Si", "note": "Its own record has further notes. HSE06's, DD-r²SCAN's and HISS's rest on an extended curve."}]}, {"quantity": "the classical barrier to capturing a hole, in eV, where the level is in the gap and the curves give one under 2.5", "methods_and_checks": ["DFT, in supercells of 120 to 224 sites, with the screened hybrid HSE06, r²SCAN with 1/ε∞ of exact exchange (DD-r²SCAN), the middle-range hybrid HISS and plain r²SCAN. Each has its own band edges and its own curves, along the line between the two charges' minima. A small v is a vacancy. These missed their lab check: half of 16 in HSE06 were 0.12 to 2.3 eV where the measured activation energy is under 0.09, so a high one doesn't show that the real capture is slow."], "members": [{"member": "Ge_Si–v_Si", "DD-r²SCAN": 0.01}, {"member": "Ge_Si–Si_i", "note": "+1 is never the stable charge.", "DD-r²SCAN": 0.04, "r²SCAN": 0.0}, {"member": "Ge_Si–S_Si", "note": "Its own record has further notes.", "r²SCAN": 0.03}, {"member": "Ge_Si–Se_Si", "note": "HSE06's is over 2.5."}, {"member": "Ge_Si–Te_Si", "note": "HSE06's is over 2.5."}, {"member": "Ge_Si–Pt_Si", "note": "Its own record has further notes.", "DD-r²SCAN": 0.0, "HISS": 0.0}]}]}